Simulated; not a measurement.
{"material": "amorphous SiO₂/largely crystalline HfO₂ with an oxide layer of 75% Mo and 25% Te", "family": "dipole layers between amorphous silica and largely crystalline hafnia", "design": {"dopant": "Te", "codopant": "Mo", "share": 75}, "added_cations_1e14_per_cm2": {"Mo": 5.44, "Te": 1.81}, "method": "Learned potentials made this structure. NEP89 quenched the two films, and PET-MAD relaxed them, and then, with every mass set to 25 u, melted the middle of the stack at 5000 K, held it at 3200 K for 4.5 ps, cooled it to 1400 K in 9 ps and then to 100 K, and relaxed it. r²SCAN at 500 eV (PAW, Γ point, dipole correction) then relaxed it for up to 12 steps, towards 0.12 eV/Å. Atoms tagged 0 stayed where the potentials put them, and those tagged 2 moved as one body. The undoped stacks' and crystalline oxides' values were calculated beforehand in the DFT code, with the same PAW files. A threshold shift is the vacuum step of a blank, which is the same stack with a layer of HfO₂, less this stack's.", "check_against_measurements": "This method missed its check: for six elements, differences between mean shifts were 0.32 V off, where 0.25 was allowed and predicting no change gives 0.44. That supports a large change's direction, and not its size. The other quantities are unchecked. No measured shift was compared for Mo. No measured shift was compared for Te.", "limits": "There is no silicon channel, gate metal or fixed charge, and the layer was put at the interface by hand. The potentials have no explicit long-range electrostatics. PET-MAD's energies favour large dipoles more than r²SCAN's do, so it probably exaggerates differences between layers. The slab's free faces can set its gap. The melt's height is fixed by an assumed volume for each oxide, which the added thickness mostly repeats.", "note": "This is one small glass. Its step scatters from glass to glass by 0.6 to 1.2 V, depending on the layer, so only the mean of many is a prediction. A state's shares are as the DFT code divides it among the atoms, and another division would give other shares.", "zero_of_the_shifts": "The blank only adds HfO₂ to HfO₂, which should shift nothing, yet its vacuum step lies 0.26 ± 0.05 V from that of the stack with no layer, for an unknown cause. So the zero of these shifts is unsure by about that much, and those from the blank were mostly more negative than the measured ones.", "threshold_shift_of_all_cells_V": {"mean": -0.479, "standard_error": 0.072, "cells": 123, "mean_from_the_stack_with_no_layer": -0.195}, "r2SCAN": {"vacuum_step_hafnia_less_silica_eV": -1.93, "slab_gap_eV": 1.195, "highest_filled_state_shares": {"O": 0.95, "Si": 0.05, "Hf": 0.0, "Mo": 0.0, "Te": 0.0}, "lowest_empty_state_shares": {"O": 0.36, "Si": 0.0, "Hf": 0.05, "Mo": 0.58, "Te": 0.0}, "threshold_shift_V": 0.371, "largest_force_left_eV_per_angstrom": 0.05, "dopants": {"Mo": {"effective_coordination_number": 4.37, "oxygen_bond_angstrom": 1.816, "share_of_its_oxygens_on_Si": 0.1, "share_of_its_oxygens_on_Hf": 0.66}, "Te": {"effective_coordination_number": 3.29, "oxygen_bond_angstrom": 1.932, "share_of_its_oxygens_on_Si": 0.43, "share_of_its_oxygens_on_Hf": 0.43}}, "Si_O_Si_bridges": 47, "oxygens_on_one_Si": 4, "O_O_bonds": 0}, "structure_from_the_learned_potentials": {"cell_angstrom": [10.5, 10.5, 31.0], "elements": "O O Si O O O O Si Si O O Si O O O Si O O Si Si Si O O Si O O O Si O O Si Si O O O O O Si Si O O O Si Si O O Si O O Si O O O O O O O O O Si O Si Si O O O O Si Si O O Si O Hf O Hf O Hf Hf O O Hf Hf O O O O Hf O O O O O O O Hf O Hf O Hf O Hf O O Hf O O Hf O O O Hf O Hf O O O O O Hf O O O Hf O O O O Hf Hf O Hf Hf Hf O O O Hf O O O O O Hf O O Mo O O O O Te Mo O Mo O O O O O O O O O O Mo O O O Te O O Mo Mo", "tags": "011101000101001110010010000011001100010010101110111010100001101011110111112211121121222211222112111112122111222222221111121112121221121222211222111111111111111111111111111111", "positions_angstrom": [[2.293, 9.936, 7.387], [7.832, 0.736, 10.085], [5.688, 8.352, 11.618], [3.062, 5.404, 10.953], [10.026, 10.475, 7.592], [8.021, 5.128, 12.573], [7.614, 9.796, 6.283], [3.198, 8.731, 6.792], [0.568, 2.601, 8.86], [3.988, 1.773, 12.827], [9.346, 1.275, 5.495], [3.615, 1.418, 11.276], [1.461, 1.271, 8.868], [9.196, 4.045, 5.626], [5.891, 3.58, 12.958], [6.486, 5.999, 9.952], [7.048, 7.614, 12.663], [6.15, 9.936, 8.439], [1.002, 10.329, 8.286], [7.136, 3.889, 11.952], [3.392, 6.002, 7.668], [3.493, 7.612, 7.945], [4.405, 2.935, 15.126], [0.441, 7.893, 5.992], [5.853, 1.203, 6.477], [0.282, 7.858, 7.634], [1.754, 5.787, 7.735], [6.083, 5.442, 6.934], [7.957, 6.59, 10.37], [6.452, 9.5, 10.883], [0.398, 6.431, 8.444], [9.341, 2.633, 6.416], [6.485, 4.473, 10.559], [3.448, 2.846, 10.559], [2.081, 8.043, 5.72], [0.166, 2.857, 7.318], [4.703, 9.292, 6.311], [2.955, 4.192, 9.874], [6.062, 10.117, 6.822], [10.09, 9.16, 5.411], [3.27, 4.292, 13.287], [6.029, 2.026, 8.938], [2.784, 5.609, 12.526], [9.2, 10.286, 6.187], [0.815, 9.527, 9.68], [1.43, 3.858, 9.43], [0.898, 10.177, 11.155], [9.614, 5.577, 7.848], [6.197, 5.984, 14.667], [4.428, 3.17, 13.511], [9.801, 2.504, 9.84], [6.267, 6.156, 8.377], [3.51, 6.836, 13.349], [4.55, 5.86, 6.467], [2.234, 0.538, 11.473], [10.116, 6.56, 5.48], [7.469, 5.895, 6.161], [5.995, 3.833, 6.938], [8.076, 2.392, 7.395], [6.231, 0.43, 9.749], [4.774, 0.661, 10.54], [9.087, 5.544, 6.272], [8.931, 1.573, 10.84], [3.85, 4.76, 8.638], [9.559, 7.326, 12.264], [5.888, 5.963, 19.473], [5.46, 6.931, 10.803], [0.505, 7.19, 11.604], [6.465, 2.39, 7.42], [8.129, 2.61, 11.838], [0.483, 6.711, 10.044], [8.166, 6.624, 11.973], [1.102, 7.37, 19.869], [8.175, 0.961, 21.544], [4.668, 0.514, 23.58], [8.16, 1.776, 25.158], [10.068, 0.543, 11.529], [1.134, 6.023, 21.474], [7.128, 0.666, 18.561], [6.406, 2.927, 25.587], [2.927, 2.007, 21.67], [2.349, 5.895, 18.183], [9.906, 4.362, 24.056], [1.107, 9.92, 19.989], [4.668, 5.764, 23.574], [9.913, 0.486, 25.533], [1.157, 0.52, 23.575], [4.662, 7.024, 25.156], [5.376, 8.191, 16.028], [9.913, 9.887, 21.933], [9.916, 8.177, 25.586], [8.164, 8.492, 23.772], [4.665, 8.491, 23.767], [6.53, 1.975, 21.967], [9.702, 8.318, 18.113], [4.661, 1.776, 25.159], [3.452, 5.466, 19.864], [4.714, 6.041, 21.414], [4.551, 2.893, 20.116], [5.073, 7.335, 17.996], [2.874, 7.212, 21.724], [1.158, 1.777, 25.157], [6.508, 8.955, 18.506], [1.157, 3.244, 23.766], [1.16, 7.027, 25.152], [3.18, 1.259, 17.356], [1.147, 8.698, 11.963], [9.92, 3.359, 20.089], [6.417, 0.486, 25.53], [4.66, 3.238, 23.764], [2.91, 5.734, 25.518], [9.913, 9.614, 24.059], [8.156, 5.77, 23.575], [2.909, 4.357, 24.053], [8.158, 3.243, 23.768], [1.152, 5.767, 23.572], [3.073, 7.893, 18.331], [1.272, 2.344, 20.036], [6.369, 4.816, 21.916], [9.94, 8.62, 20.301], [2.692, 3.718, 18.372], [2.91, 8.174, 25.584], [2.839, 4.561, 21.921], [4.804, 1.208, 21.525], [9.749, 4.594, 21.841], [6.411, 5.734, 25.532], [8.054, 7.618, 20.14], [6.41, 8.176, 25.589], [2.706, 8.603, 20.254], [6.416, 9.61, 24.061], [8.168, 0.519, 23.577], [1.24, 0.821, 21.467], [8.055, 5.932, 21.467], [6.409, 4.361, 24.058], [10.201, 3.024, 18.024], [9.908, 2.928, 25.586], [2.91, 0.485, 25.526], [8.162, 7.024, 25.16], [2.909, 2.926, 25.584], [9.89, 7.129, 21.688], [8.415, 4.919, 19.58], [1.163, 8.494, 23.762], [9.907, 5.736, 25.528], [2.914, 9.61, 24.059], [4.023, 5.868, 17.179], [6.37, 7.326, 21.751], [6.574, 8.741, 20.41], [6.536, 9.836, 21.917], [3.013, 9.999, 21.783], [8.222, 10.031, 20.006], [9.912, 1.946, 21.594], [3.343, 8.75, 13.26], [10.18, 4.114, 16.626], [6.913, 6.497, 17.3], [4.422, 1.419, 16.226], [4.776, 8.121, 20.13], [6.025, 1.482, 17.108], [0.794, 5.547, 16.893], [5.296, 8.711, 13.452], [0.939, 4.805, 19.875], [3.96, 8.769, 11.507], [8.134, 2.052, 19.621], [8.461, 4.614, 16.619], [0.071, 3.296, 15.201], [1.233, 6.085, 12.537], [6.434, 7.626, 14.736], [5.575, 0.306, 19.859], [8.128, 8.127, 15.325], [0.161, 9.343, 15.722], [6.992, 4.865, 18.214], [4.324, 0.063, 15.192], [8.486, 0.083, 17.051], [9.247, 9.039, 16.582], [2.868, 3.503, 20.132]]}, "structure_after_r2SCAN": {"cell_angstrom": [10.5, 10.5, 31.0], "elements": "O O Si O O O O Si Si O O Si O O O Si O O Si Si Si O O Si O O O Si O O Si Si O O O O O Si Si O O O Si Si O O Si O O Si O O O O O O O O O Si O Si Si O O O O Si Si O O Si O Hf O Hf O Hf Hf O O Hf Hf O O O O Hf O O O O O O O Hf O Hf O Hf O Hf O O Hf O O Hf O O O Hf O Hf O O O O O Hf O O O Hf O O O O Hf Hf O Hf Hf Hf O O O Hf O O O O O Hf O O Mo O O O O Te Mo O Mo O O O O O O O O O O Mo O O O Te O O Mo Mo", "tags": "011101000101001110010010000011001100010010101110111010100001101011110111112211121121222211222112111112122111222222221111121112121221121222211222111111111111111111111111111111", "positions_angstrom": [[2.293, 9.936, 7.387], [7.846, 0.734, 10.064], [5.706, 8.34, 11.589], [3.11, 5.367, 10.966], [10.026, 10.475, 7.592], [8.058, 5.09, 12.537], [7.614, 9.796, 6.283], [3.198, 8.731, 6.792], [0.568, 2.601, 8.86], [4.001, 1.744, 12.798], [9.346, 1.275, 5.495], [3.621, 1.395, 11.248], [1.461, 1.271, 8.868], [9.196, 4.045, 5.626], [5.907, 3.556, 12.937], [6.515, 5.972, 9.942], [7.136, 7.591, 12.623], [6.15, 9.936, 8.439], [1.002, 10.329, 8.286], [7.155, 3.854, 11.932], [3.392, 6.002, 7.668], [3.493, 7.612, 7.945], [4.468, 2.83, 15.1], [0.441, 7.893, 5.992], [5.853, 1.203, 6.477], [0.282, 7.858, 7.634], [1.754, 5.787, 7.735], [6.083, 5.442, 6.934], [7.996, 6.557, 10.333], [6.474, 9.495, 10.881], [0.398, 6.431, 8.444], [9.341, 2.633, 6.416], [6.52, 4.444, 10.537], [3.458, 2.822, 10.537], [2.081, 8.043, 5.72], [0.166, 2.857, 7.318], [4.703, 9.292, 6.311], [2.961, 4.174, 9.868], [6.062, 10.117, 6.822], [10.09, 9.16, 5.411], [3.298, 4.257, 13.313], [6.029, 2.026, 8.938], [2.825, 5.571, 12.533], [9.2, 10.286, 6.187], [0.826, 9.513, 9.67], [1.431, 3.853, 9.44], [0.912, 10.152, 11.146], [9.614, 5.577, 7.848], [6.286, 5.892, 14.571], [4.452, 3.126, 13.493], [9.808, 2.493, 9.849], [6.267, 6.156, 8.377], [3.545, 6.801, 13.356], [4.55, 5.86, 6.467], [2.249, 0.509, 11.461], [10.116, 6.56, 5.48], [7.469, 5.895, 6.161], [5.995, 3.833, 6.938], [8.076, 2.392, 7.395], [6.243, 0.427, 9.741], [4.783, 0.632, 10.526], [9.087, 5.544, 6.272], [8.947, 1.548, 10.835], [3.85, 4.76, 8.638], [9.61, 7.274, 12.257], [6.147, 5.779, 19.315], [5.502, 6.898, 10.815], [0.557, 7.164, 11.598], [6.465, 2.39, 7.42], [8.141, 2.57, 11.849], [0.509, 6.689, 10.044], [8.229, 6.576, 11.926], [1.344, 7.22, 19.67], [8.392, 0.819, 21.349], [4.918, 0.373, 23.39], [8.41, 1.635, 24.969], [10.075, 0.509, 11.525], [1.384, 5.868, 21.274], [7.281, 0.498, 18.383], [6.656, 2.786, 25.398], [3.154, 1.876, 21.518], [2.579, 5.736, 18.012], [10.156, 4.22, 23.867], [1.358, 9.774, 19.817], [4.917, 5.623, 23.385], [10.163, 0.344, 25.343], [1.407, 0.378, 23.386], [4.912, 6.882, 24.966], [5.532, 8.115, 15.918], [10.153, 9.749, 21.733], [10.166, 8.036, 25.396], [8.413, 8.351, 23.583], [4.915, 8.35, 23.578], [6.749, 1.814, 21.788], [9.941, 8.279, 17.901], [4.911, 1.635, 24.969], [3.675, 5.322, 19.695], [4.976, 5.894, 21.223], [4.797, 2.728, 19.948], [5.313, 7.164, 17.822], [3.11, 7.069, 21.547], [1.408, 1.635, 24.968], [6.727, 8.792, 18.329], [1.407, 3.102, 23.577], [1.409, 6.886, 24.963], [3.105, 1.092, 17.174], [1.174, 8.678, 11.954], [10.166, 3.205, 19.894], [6.667, 0.344, 25.341], [4.91, 3.097, 23.574], [3.16, 5.593, 25.328], [10.163, 9.472, 23.87], [8.406, 5.628, 23.386], [3.159, 4.216, 23.864], [8.408, 3.101, 23.579], [1.402, 5.626, 23.383], [3.33, 7.743, 18.162], [1.522, 2.204, 19.869], [6.629, 4.668, 21.731], [10.177, 8.482, 20.106], [2.966, 3.564, 18.215], [3.16, 8.033, 25.394], [3.07, 4.406, 21.728], [5.018, 1.045, 21.36], [10.003, 4.453, 21.645], [6.661, 5.593, 25.342], [8.299, 7.467, 19.946], [6.66, 8.034, 25.4], [2.955, 8.448, 20.074], [6.666, 9.468, 23.872], [8.418, 0.377, 23.388], [1.474, 0.678, 21.284], [8.31, 5.79, 21.272], [6.659, 4.22, 23.869], [10.472, 2.818, 17.844], [10.158, 2.787, 25.396], [3.16, 0.344, 25.337], [8.412, 6.883, 24.97], [3.159, 2.784, 25.394], [10.141, 6.99, 21.493], [8.67, 4.763, 19.377], [1.412, 8.352, 23.572], [10.157, 5.594, 25.338], [3.163, 9.468, 23.869], [4.258, 5.699, 17.013], [6.627, 7.179, 21.595], [6.81, 8.573, 20.252], [6.827, 9.677, 21.751], [3.283, 9.866, 21.587], [8.418, 9.872, 19.819], [10.145, 1.8, 21.392], [3.393, 8.706, 13.246], [10.414, 3.912, 16.45], [7.149, 6.296, 17.136], [4.418, 1.273, 16.131], [5.032, 7.921, 19.979], [5.988, 1.27, 17.072], [1.04, 5.335, 16.712], [5.35, 8.621, 13.392], [1.176, 4.651, 19.673], [3.974, 8.732, 11.49], [8.327, 1.886, 19.422], [8.688, 4.392, 16.468], [0.285, 3.08, 15.029], [1.28, 6.059, 12.536], [6.574, 7.524, 14.616], [5.789, 0.06, 19.737], [8.293, 7.977, 15.212], [0.284, 9.346, 15.484], [7.231, 4.676, 18.04], [4.335, -0.053, 15.055], [8.586, -0.006, 16.822], [9.409, 8.976, 16.381], [3.12, 3.338, 19.97]]}, "run_times": ["melt and quench of 2 cells with the learned potential PET-MAD, 64 runs (174 atoms): 2,649 to 7,517 s each on 4 vCPUs (AMD EPYC, Intel Xeon).", "r²SCAN relaxation, 128 runs (174 atoms): 119 to 996 s each on 16 vCPUs (AMD EPYC, Intel Xeon).", "HSE06 single point, 4 runs (174 atoms): 611 to 1,104 s each on 16 vCPUs (AMD EPYC, Intel Xeon)."]}